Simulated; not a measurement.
{"formula": "Sc2Te3", "space_group": "R-3m", "property": "Bader charges", "method": {"name": "r²SCAN+rVV10, with Bader's analysis of the density", "program": "our DFT code", "known_error": "In our tests on over 100 crystals, our DFT code's and VASP's mean charges of an element differed by 0.01 e in the median, and by about 0.3 e at most, in perchlorates, where our DFT code's match a calculation with all the electrons."}, "notes": ["Sites are numbered by element in the order of the structure's list, and are given only where an element's atoms differ by 0.05 e or more.", "A Bader charge is not an oxidation state: in a salt it's usually smaller, and in an alloy it also counts how the atoms share the space.", "Our own script averages the atoms' charges, and gives any maximum of the density on a bond between two like atoms of a non-metal or metalloid to those atoms.", "The values leave out spin–orbit coupling.", "The remaining notes are on the crystal's structure and ground state.", "Without spin–orbit coupling, a narrow gap in r²SCAN+rVV10 of a compound of Sb, Te, Hg or Tl can be too wide as well as too narrow.", "With spin–orbit coupling a gap in r²SCAN+rVV10 is usually too narrow, so it needn't be nearer the real one than the gap without."], "structure": {"cell": {"a": 4.123, "c": 30.527}, "sites": [["Sc", "6c", 0, 0, 0.3956], ["Te", "3a", 0, 0, 0], ["Te", "6c", 0, 0, 0.2209]], "relaxed_in": "r²SCAN+rVV10", "starting_structure": "a calculated one from the Alexandria database"}, "values": {"mean_charges_e": {"Sc": 1.67, "Te": -1.11}, "charges_of_unlike_sites_e": {"Te1": -1.32, "Te2": -1.01}, "mean_basin_volumes_Å3": {"Sc": 12.0, "Te": 42.0}}, "ground_state": {"method": "r²SCAN+rVV10", "program": "our DFT code", "energy_above_hull_meV_per_atom": 58, "magnetic_order": "none"}, "notes_on_the_results": {"notes": ["The remaining notes are on the crystal's structure and ground state.", "The crystal lies 58 meV per atom above another structure of this formula, a measured one (COD 9008008) in space group Fddd."]}, "run_times": {"this_property": ["Our DFT code, r²SCAN+rVV10 single point with Bader charges (5 atoms, 338 k-points): 16 s on 4 vCPUs (Intel Xeon)."]}}